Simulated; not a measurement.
{"formula": "SrLa2Fe2O7", "space_group": "I4mm", "property": "dielectric response", "method": {"name": "r²SCAN+U (U = 2.5 eV on Fe) finite displacements for the vibrations and the Born charges, by forces and Berry phases, and HSE06 perturbation theory for the electronic permittivity, at 0 K, in its magnetic order and averaged over that order's domains", "program": "dft", "known_error": "In our tests of this method on magnetic insulators in which HSE06 gave a value, most of them with a U, the electronic permittivity was typically 5% from the measured one (12 crystals, whose mean errors reached 10%), and the static one typically 7% (15, many measured at room temperature, whose mean errors reached 21%)."}, "notes": ["Perturbation theory here doesn't take r²SCAN with spin, so the electronic permittivity is HSE06's, on the same structure.", "The indices and the reflectance, at normal incidence, hold well below the gap and above the vibrations, and the polarisability is by Clausius and Mossotti's relation. A single permittivity is a mean over directions, and the single index and the reflectance follow from the mean electronic permittivity. The principal indices are listed lowest first, and the birefringence is their spread.", "Tensors have x along a and y in the plane of a and b, and a Born tensor is that of the atom at its site's listed position, with a row for each direction of the field. An element's sites are numbered in the structure's order.", "The listed frequencies are harmonic, at Γ and transverse, with each degenerate set given once. Stability away from Γ wasn't calculated.", "The static permittivity is for a cell that keeps its shape, so it leaves out any part from a piezoelectric strain.", "The remaining notes are on the crystal's structure and ground state.", "In our tests on oxides, the gap in r²SCAN with a U missed measured ones by 0.5 eV on average, and was about as often too wide as too narrow.", "r²SCAN+U can choose the wrong magnetic order, or give one to a crystal that really has none."], "structure": {"cell": {"a": 3.905, "c": 20.406}, "sites": [["Sr", "2a", 0, 0, 0], ["La", "2a", 0, 0, 0.177], ["La", "2a", 0, 0, 0.3654], ["Fe", "2a", 0, 0, 0.5821], ["Fe", "2a", 0, 0, 0.7787], ["O", "2a", 0, 0, 0.4805], ["O", "2a", 0, 0, 0.683], ["O", "2a", 0, 0, 0.882], ["O", "4b", 0, 0.5, 0.0903], ["O", "4b", 0, 0.5, 0.2815]], "relaxed_in": "r²SCAN+U (U = 2.5 eV on Fe)", "starting_structure": "a calculated one from the Materials Project"}, "values": {"static_permittivity": 72.4, "electronic_permittivity": 4.88, "ionic_permittivity": 67.5, "refractive_index": 2.21, "principal_refractive_indices": [2.203, 2.212, 2.212], "birefringence": 0.009, "reflectance_below_the_gap": 0.142, "electronic_polarisability_Å3_per_formula_unit": 20.9, "static_permittivity_tensor": [[92.7, 0, 0], [0, 92.7, 0], [0, 0, 31.6]], "electronic_permittivity_tensor": [[4.89, 0, 0], [0, 4.89, 0], [0, 0, 4.85]], "born_charges_e": [{"site": "Sr", "mean": 2.55, "tensor": [[2.33, 0, 0], [0, 2.33, 0], [0, 0, 3.0]]}, {"site": "La1", "mean": 4.25, "tensor": [[4.45, 0, 0], [0, 4.45, 0], [0, 0, 3.83]]}, {"site": "La2", "mean": 4.22, "tensor": [[3.91, 0, 0], [0, 3.91, 0], [0, 0, 4.83]]}, {"site": "Fe1", "mean": 3.97, "tensor": [[4.03, 0, 0], [0, 4.03, 0], [0, 0, 3.85]]}, {"site": "Fe2", "mean": 3.73, "tensor": [[3.9, 0, 0], [0, 3.9, 0], [0, 0, 3.4]]}, {"site": "O1", "mean": -2.74, "tensor": [[-1.86, 0, 0], [0, -1.86, 0], [0, 0, -4.5]]}, {"site": "O2", "mean": -2.58, "tensor": [[-2.41, 0, 0], [0, -2.41, 0], [0, 0, -2.92]]}, {"site": "O3", "mean": -2.68, "tensor": [[-2.5, 0, 0], [0, -2.5, 0], [0, 0, -3.03]]}, {"site": "O4", "mean": -2.67, "tensor": [[-3.58, 0, 0], [0, -2.33, 0], [0, 0, -2.09]]}, {"site": "O5", "mean": -2.7, "tensor": [[-3.52, 0, 0], [0, -2.43, 0], [0, 0, -2.15]]}], "infrared_active_frequencies_cm-1": [40, 74, 110, 150, 156, 179, 193, 197, 217, 230, 243, 263, 282, 289, 456, 498, 516, 618, 634, 634], "permittivity_that_each_adds": [23.0, 18.4, 11.6, 3.13, 0.7, 1.2, 0.01, 0.35, 0.27, 0.22, 0.0, 3.76, 1.5, 2.67, 0.0, 0.0, 0.21, 0.23, 0.33, 0.02], "other_optical_frequencies_cm-1": [218, 261], "highest_polar_longitudinal_frequency_cm-1": 717}, "ground_state": {"method": "r²SCAN+U", "program": "dft", "energy_above_hull_meV_per_atom": 31, "magnetic_order": "antiferromagnetic"}, "notes_on_the_results": {"notes": ["Of the 67.5 that the ions add to the mean permittivity, 23.0 comes from the vibration at 40 cm⁻¹ (kinetic energy 89% La), 18.4 from that at 74 cm⁻¹ (47% La, 24% O and 22% Sr) and 11.6 from that at 110 cm⁻¹ (43% Sr, 40% O and 15% Fe). The polar vibrations' mean frequency, weighted by what each adds and taken over inverse squares, is 60 cm⁻¹.", "The lowest optical vibration's kinetic energy is 89% La, and the highest one's 94% O.", "For comparison, the crystal was relaxed again and calculated wholly in PBEsol, with a U of 3.5 eV on Fe. Its volume there is 1.8% smaller. Its gap on the k-mesh is then 1.96 eV. That gives a mean electronic permittivity of 6.18 and a static one of 115, with the lowest vibration at 29 cm⁻¹. That relaxation, and any run in PBEsol with phonons or Berry phases, count in this record's times, but not in its values."]}, "run_times": {"this_property": ["r²SCAN+U finite-difference Γ-point phonons with their ground state (24 atoms, 48 k-points, spin-polarised): 12 min on 16 vCPUs (Intel Xeon).", "r²SCAN+U single point with Berry-phase polarisation, 31 runs (24 atoms, 6×6×6 k-mesh, spin-polarised): 34 s to 2.6 min each on 16 vCPUs, summing to 44 min.", "HSE06 single point (24 atoms, 24 k-points, spin-polarised): 90 s on 16 vCPUs (Intel Xeon).", "HSE06 DFPT permittivity and Born charges with their ground state (24 atoms, 24 k-points, further k-points of its own for the field's response, spin-polarised): 4.2 min on 32 vCPUs (AMD EPYC).", "PBEsol+U single point (24 atoms, 32 k-points, spin-polarised): 26 s on 4 vCPUs (AMD EPYC).", "PBEsol+U single point (24 atoms, 128 k-points, spin-polarised): 16 s on 16 vCPUs (AMD EPYC).", "PBEsol+U relaxation (24 atoms, 32 k-points, spin-polarised, 7 steps): 19 s on 16 vCPUs (AMD EPYC).", "PBEsol+U single point with band energies, 2 runs (24 atoms, 128 k-points, spin-polarised): 34 s (bands at 40 k-points) and 36 s (bands at 56 k-points) on 16 vCPUs (AMD EPYC).", "PBEsol+U DFPT Γ-point phonons, permittivity and Born charges with their ground state (24 atoms, 48 k-points, further k-points of its own for the field's response, spin-polarised): 2.5 min on 16 vCPUs (Intel Xeon).", "PBEsol+U DFPT Γ-point phonons with their ground state (24 atoms, 224 k-points, spin-polarised): 8.0 min on 16 vCPUs (Intel Xeon).", "Together these used 21 vCPU-hours."]}}